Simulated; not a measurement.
{"formula": "Cs2Hg6S7", "space_group": "P4_2nm", "property": "relaxed structure and ground state", "method": {"name": "PBE", "program": "VASP 6.6.1", "in_general": "The crystal is relaxed with density functional theory in VASP, a plane-wave PAW code, using PBE, a GGA functional, with spin. DFT starts from a learned potential's guess (PET-MAD or PET-OMat) where that lies near the starting structure, and from the starting structure too where the guess goes far. A few collinear magnetic orders are tried wherever a moment survives, and the relaxation keeps the starting symmetry unless such an order lowers it. All this is at 0 K, for perfectly ordered crystals, without zero-point energy, spin–orbit coupling, a Hubbard U or long-range dispersion forces. VASP gives the energies, forces and stresses, and our own optimiser moves the atoms and the cell, with the stress corrected for the finite cutoff."}, "values": {"volume_Å3_per_atom": 29.2, "density_g_per_cm3": 6.42, "formation_energy_eV_per_atom": -0.422, "band_gap_eV": 0.6, "least_direct_gap_eV": 0.61, "magnetic_order": "none"}, "structure": {"cell": {"a": 14.341, "c": 4.258}, "sites": [["Cs", "4c", 0.1711, 0.1711, 0], ["Hg", "4c", 0.403, 0.403, 0.1022], ["Hg", "8d", 0.0711, 0.6543, 0.0012], ["S", "2a", 0, 0, 0.2823], ["S", "4c", 0.3185, 0.3185, 0.4894], ["S", "8d", 0.0247, 0.3097, 0.501]], "relaxed_in": "PBE", "starting_structure": "a measured one from the Crystallography Open Database", "before_relaxation": {"space_group": "P4_2nm", "cell": {"a": 14.063, "c": 4.189}, "sites": [["Cs", "4c", 0.1689, 0.1689, 0], ["Hg", "4c", 0.4008, 0.4008, 0.1013], ["Hg", "8d", 0.0741, 0.6525, 0.0085], ["S", "2a", 0, 0, 0.2851], ["S", "4c", 0.3172, 0.3172, 0.5038], ["S", "8d", 0.0207, 0.308, 0.5071]]}}, "measured": ["Measured at 215 K: a = 14.063 Å and c = 4.189 Å (Bugaris and Ibers, Acta Crystallographica E, 2008; COD 2219453). The relaxed volume is 5.7% larger. In the measured cell, the relaxed fractional coordinates put every atom within 0.07 Å of its measured place."], "notes_on_the_results": {"notes": ["Relaxed Cs₂Hg₆S₇: space group P4_2nm, 30 atoms in the primitive cell, 29.20 Å³ per atom, 6.42 g/cm³", "Neighbours: Cs has 7 S at 3.59 to 3.70 Å. Hg1 has 3 S (1 at 2.38, 1 at 2.39 and 1 at 3.12 Å, the nearest two 171° apart) [HgS₃, flat, with angles of 89, 101 and 171°; 3 more S at 3.50 to 3.54 Å]. Hg2 has 4 S (1 at 2.52, 2 at 2.59 and 1 at 2.84 Å) [HgS₄, with angles of 97 to 120°]. S1 has 2 Hg at 2.39 Å (111° apart) and 2 Cs at 3.67 Å. S2 has 4 Hg (1 at 2.38, 2 at 2.84 and 1 at 3.12 Å) and 2 Cs at 3.64 and 3.70 Å. S3 has 3 Hg (1 at 2.52 and 2 at 2.59 Å) and 2 Cs at 3.59 Å. The shortest Hg–Hg distance is 3.94 Å.", "Formation energy: −0.422 eV per atom, from bcc Cs (space group Im-3m), simple cubic Hg (space group Pm-3m, not its usual form) and orthorhombic S₈ (space group Fddd).", "Magnetism: no moments survive from a start with parallel spins.", "Band gap (PBE): 0.60 eV, indirect, from a point near k = (0.22, 0, 0) to Γ. At their nearest, the two edges' k-points lie 0.10 Å⁻¹ apart. The least direct gap is 0.61 eV, at Γ. Here k is in the reciprocal axes of the conventional cell."]}, "run_times": {"this_calculation": ["VASP, PBE single point, 2 runs (30 atoms): 2.5 min (6 k-points, spin-polarised, light settings) and 6.4 min (32 k-points) on 32 vCPUs (AMD EPYC).", "The learned potential PET-OMat, finite-difference Hessian to precondition DFT's relaxation (30 atoms): 12 s on 4 vCPUs (AMD EPYC).", "VASP, PBE relaxation (30 atoms, 12 k-points, 4 steps): 11 min on 32 vCPUs (AMD EPYC).", "VASP, PBE single point with band energies (30 atoms, 32 k-points, bands at 61 k-points): 19 min on 32 vCPUs (AMD EPYC).", "Together these used 20 vCPU-hours."]}}